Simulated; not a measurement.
{"formula": "CuAlHfS4", "space_group": "Imma", "property": "Seebeck coefficient against doping and temperature", "of": {"carriers": "holes"}, "method": {"name": "Boltzmann equation at a constant relaxation time, on r²SCAN's bands with spin–orbit coupling", "program": "The DFT code and BoltzTraP2 26.3.1", "known_error": "In our tests on 18 doped crystals with gaps under 1 eV in r²SCAN, it missed 76 measured coefficients by 24 μV/K in the median, and nine in ten by under 100."}, "notes": ["BoltzTraP2 interpolated the bands from 162 k-points that symmetry leaves distinct, and misses further points near the edges by about 2 meV.", "The undoped values hang on the gap, and the coefficient above all on the assumption that electrons and holes have the same relaxation time. At 300 K they hold only for a perfect crystal, since a real one's defects can outnumber so few carriers.", "Each mass is that of one parabolic band with as many holes and the same conductivity or Seebeck coefficient. Those are of the holes alone, and count the undoped crystal's own among them.", "The values without an axis are for grains of all orientations side by side.", "While one sign of carrier conducts, the coefficient depends on how the relaxation time changes with energy, and not on its length. The second set of values has scattering in proportion to the density of states, which in doped crystals missed measurements by more, nearly always falling short, and sometimes had the wrong sign.", "The highest power factor is sought among the dopings of 10¹⁷ to 10²¹ per cm³ that give the coefficient the carriers' own sign, and leave the Fermi level within 0.5 eV of the gap.", "Doping only moves the Fermi level in the static crystal's bands, which is crude at 10²¹ per cm³. Phonon drag and polarons are left out, and whether the crystal can be so doped or so heated isn't calculated.", "The remaining notes are on the crystal's structure and ground state.", "r²SCAN puts Cu's and Ag's filled d levels too high, so such a compound's gap is typically 0.6 to 1.1 eV too narrow, and can close."], "caution": "Some of these results are doubtful; see the notes after them.", "structure": {"cell": {"a": 7.129, "b": 7.208, "c": 10.253}, "sites": [["Cu", "4e", 0, 0.25, 0.6332], ["Al", "4c", 0.25, 0.25, 0.25], ["Hf", "4a", 0, 0, 0], ["S", "8h", 0, 0.0218, 0.2481], ["S", "8i", 0.2486, 0.25, 0.0067]], "relaxed_in": "r²SCAN", "starting_structure": "a calculated one from the Alexandria database"}, "values": {"net_doping_per_cm3": [1e+18, 1e+19, 1e+20, 1e+21], "seebeck_coefficient_microvolt_per_K": {"300 K": [554, 362, 192, 56], "600 K": [81, 439, 274, 104], "900 K": [-58, 125, 310, 138]}, "seebeck_coefficient_with_scattering_by_density_of_states_microvolt_per_K": {"300 K": [417, 232, 107, 28], "600 K": [-328, 138, 192, 56], "900 K": [-227, -227, 131, 80]}, "seebeck_coefficient_by_axis_microvolt_per_K": {"a": {"300 K": [570, 376, 196, 47], "600 K": [-15, 423, 268, 90], "900 K": [-122, 42, 292, 123]}, "b": {"300 K": [557, 363, 192, 63], "600 K": [143, 452, 283, 116], "900 K": [-35, 163, 326, 156]}, "c": {"300 K": [534, 344, 185, 60], "600 K": [200, 446, 274, 107], "900 K": [57, 231, 315, 138]}}, "conductivity_over_relaxation_time_1e18_per_ohm_m_s": {"300 K": [0.038, 0.37, 3.7, 32], "600 K": [0.11, 0.36, 3.4, 30], "900 K": [0.76, 0.73, 3.0, 26]}, "conductivity_over_relaxation_time_by_axis_1e18_per_ohm_m_s": {"a": {"300 K": [0.043, 0.43, 4.5, 38], "600 K": [0.16, 0.43, 4.1, 33], "900 K": [1.1, 1.0, 3.5, 28]}, "b": {"300 K": [0.032, 0.32, 3.2, 30], "600 K": [0.089, 0.31, 3.0, 28], "900 K": [0.63, 0.63, 2.8, 26]}, "c": {"300 K": [0.038, 0.37, 3.4, 30], "600 K": [0.085, 0.33, 3.1, 27], "900 K": [0.51, 0.56, 2.8, 24]}}, "undoped_seebeck_coefficient_microvolt_per_K": {"300 K": -288, "600 K": -117, "900 K": -78}, "undoped_seebeck_coefficient_with_scattering_by_density_of_states_microvolt_per_K": {"300 K": -623, "600 K": -328, "900 K": -225}, "undoped_seebeck_coefficient_by_axis_microvolt_per_K": {"a": {"300 K": -409, "600 K": -189, "900 K": -137}, "b": {"300 K": -197, "600 K": -69, "900 K": -57}, "c": {"300 K": -113, "600 K": -7, "900 K": 35}}, "undoped_conductivity_over_relaxation_time_1e18_per_ohm_m_s": {"300 K": 0.001, "600 K": 0.12, "900 K": 0.78}, "undoped_conductivity_over_relaxation_time_by_axis_1e18_per_ohm_m_s": {"a": {"300 K": 0.0016, "600 K": 0.19, "900 K": 1.2}, "b": {"300 K": 0.00072, "600 K": 0.094, "900 K": 0.64}, "c": {"300 K": 0.00073, "600 K": 0.086, "900 K": 0.51}}, "undoped_carriers_of_each_sign_per_cm3": {"300 K": 7100000000000000.0, "600 K": 1e+18, "900 K": 7.5e+18}, "fermi_level_below_the_valence_band_top_eV": {"300 K": [-0.08, -0.02, 0.05, 0.2], "600 K": [-0.22, -0.13, 0.0, 0.18], "900 K": [-0.28, -0.23, -0.07, 0.15]}, "conductivity_mass_in_electron_masses": {"300 K": [0.75, 0.75, 0.77, 0.87], "600 K": [0.82, 0.82, 0.83, 0.95], "900 K": [0.94, 0.94, 0.95, 1.1]}, "seebeck_mass_in_electron_masses": {"300 K": [1.6, 1.7, 1.9, 1.9], "600 K": [1.9, 1.9, 1.9, 1.9], "900 K": [1.9, 1.9, 1.9, 1.8]}, "highest_power_factor_over_relaxation_time_1e10_W_per_m_K2_s": {"300 K": 16, "600 K": 36, "900 K": 51}, "doping_at_that_power_factor_per_cm3": {"300 K": 3e+20, "600 K": 5e+20, "900 K": 7e+20}, "seebeck_coefficient_at_that_power_factor_microvolt_per_K": {"300 K": 131, "600 K": 156, "900 K": 170}, "gap_of_these_bands_eV": 0.37}, "ground_state": {"method": "r²SCAN", "program": "dft", "energy_above_hull_meV_per_atom": 40, "magnetic_order": "none"}, "notes_on_the_results": {"notes": ["The undoped crystal's own electrons and holes change the coefficient by 10 μV/K or more up to 10¹⁹ per cm³ at 600 K and up to 10²⁰ at 900 K, and the second set's often at heavier doping and lower temperature too. Those values, of which some even have their sign reversed, hang on the gap, and on giving electrons and holes the same relaxation time. r²SCAN usually makes a gap too narrow. HSE06 gives these bands a gap of 1.08 eV.", "The bands have a gap of 0.37 eV, against a gap of 0.37 eV without spin–orbit coupling.", "Within 0.3 eV of their top, the valence bands have maxima at Γ (one valley), at Γ (one valley, 0.05 eV lower) and at Γ (one valley, 0.08 eV lower)."]}, "run_times": {"this_property": ["r²SCAN+SOC single point with band energies, 4 runs (14 atoms, 72 k-points): from 8 s (bands at 10 k-points) to 44 s (bands at 74 k-points) on 16 vCPUs, summing to 97 s.", "BoltzTraP2, band interpolation and Boltzmann transport (14 atoms, 10 bands, 162 irreducible k-points): 9 s on 4 vCPUs (AMD EPYC).", "BoltzTraP2, band interpolation and search for valleys (14 atoms, 10 bands, 162 irreducible k-points): 6 s on 4 vCPUs (AMD EPYC).", "Together these used 27 vCPU-minutes."]}}